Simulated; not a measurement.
{"formula": "Mn3FePd12", "space_group": "P4/mmm", "property": "magnetic ground state among collinear orders", "method": {"name": "r²SCAN", "program": "dft", "known_error": "On metals of V to Ni other than oxides and halides in our tests, it told rightly whether a magnet has a net moment or is an antiferromagnet in 82 of 96, made strong magnets' net moments 14% too large on average, and gave moments to 13 of 22 that have no magnetic order. Its competing phases and elements may have used any of our builds. Put on one zero, their energies agreed within 0.13 meV per atom in nine of ten, but about one magnetic run in fifty ended in another state."}, "notes": ["The moments are spins alone, and a site's is that within a sphere whose radius is about 0.4 of its atom's shortest bond.", "A label such as Mn1 counts that element's sites, in the structure's order.", "Moments that are too large can reverse the polarisation's sign, as they do in iron.", "r²SCAN puts the magnetic metals Cr, Fe and Co too low in energy beside many of their compounds, so one that has been made can seem unstable, most of all where that element is among its competing phases.", "In our tests r²SCAN made most magnetic metals' net moments too large, a few by over half. A weak moment can be several times too large, and even a large one may not be real."], "caution": "Some of these results are doubtful; see the notes after them.", "structure": {"cell": {"a": 3.889, "c": 15.564}, "sites": [["Mn", "1a", 0, 0, 0], ["Mn", "2g", 0, 0, 0.2515], ["Fe", "1b", 0, 0, 0.5], ["Pd", "1c", 0.5, 0.5, 0], ["Pd", "1d", 0.5, 0.5, 0.5], ["Pd", "2h", 0.5, 0.5, 0.2519], ["Pd", "4i", 0, 0.5, 0.1259], ["Pd", "4i", 0, 0.5, 0.3784]], "relaxed_in": "r²SCAN", "starting_structure": "a calculated one from the Alexandria database"}, "values": {"magnetic_order": "ferromagnetic", "kind_of_order_is_decided_in_this_method": true, "net_moment_μB_per_formula_unit": 19.19, "magnetisation_T": 0.95, "site_moments_μB": {"Mn1": 4.17, "Mn2": 4.16, "Fe": 3.54, "Pd1": 0.26, "Pd2": 0.34, "Pd3": 0.26, "Pd4": 0.25, "Pd5": 0.31}, "spin_polarisation_at_fermi_level_percent": -48, "list_of_orders": [{"order": "parallel spins", "energy_meV_per_magnetic_atom": 0}, {"order": "spins opposed in none of the Fe–Mn2 pairs at 3.88 Å, none of the Mn1–Mn1 pairs at 3.88 Å and all of the Mn1–Mn2 pairs at 3.92 Å", "energy_meV_per_magnetic_atom": 16.7}, {"order": "spins opposed in half of the Fe–Mn2 pairs at 3.88 Å, none of the Mn1–Mn1 pairs at 3.88 Å and half of the Mn1–Mn2 pairs at 3.92 Å", "energy_meV_per_magnetic_atom": 19.5}, {"order": "Fe opposed to Mn (spins opposed in all of the Fe–Mn2 pairs at 3.88 Å, none of the Mn1–Mn1 pairs at 3.88 Å and none of the Mn1–Mn2 pairs at 3.92 Å)", "energy_meV_per_magnetic_atom": 44}]}, "ground_state": {"method": "r²SCAN", "program": "dft", "energy_above_hull_meV_per_atom": 3}, "notes_on_the_results": {"notes": ["By their coarse meshes of k-points, the list's energies can be several meV off.", "The polarisation is averaged over about 0.1 eV, and is negative since it favours the minority spin.", "This is the lowest state found from 14 collinear starts. The list's distances and energies, per Mn or Fe atom, are from rougher runs with fewer k-points, on the structure relaxed from parallel spins. With the full k-points, and relaxed only where that promised a gain, the best other state lies 23 meV per Mn or Fe atom higher. The list leaves out further states, from +49 up."]}}